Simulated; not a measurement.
{"formula": "HgCdCl2", "space_group": "R-3m", "property": "refractive index and optical absorption", "method": {"name": "r²SCAN+rVV10 by independent particles, moved to HSE06's gap, without excitons, local fields, phonons or spin–orbit coupling", "program": "dft", "known_error": "In our tests on 54 crystals with direct gaps over 1.2 eV, it missed the refractive index measured below the gap by 3% on average, while Abbe numbers were about a quarter too high, and absorption near the edge was often only half the measured."}, "notes": ["Local fields would lower the index and the absorption most for light polarised perpendicular to its layers. In our tests on four layered semiconductors, that index less the one within the layers was 0.2 to 0.6 too high, so a large birefringence may be half the real one, and a small one many times too small or of the wrong sign. If p, d or f levels of Hg form a band edge, spin–orbit coupling mixes them, which can shrink the spread between polarisations.", "The onsets share the error of HSE06's gap. In our tests on 150 semiconductors to which it gave 1 to 4 eV, HSE06 missed the measured gap by 0.3 eV on average, and was up to about 1 eV too narrow in ionic ones.", "Coordinates of k are in the reciprocal axes of the conventional cell.", "The remaining notes are on the crystal's structure and ground state.", "The gap of a halide in r²SCAN+rVV10 is typically 25 to 35% too narrow, by our tests."], "caution": "Some of these results are doubtful; see the notes after them.", "values": {"refractive_index_at_long_wavelengths": 2.11, "electronic_permittivity": 4.46, "refractive_index_at_589_nm": 2.24, "refractive_index_at_589_nm_by_polarisation": {"across c": 2.31, "along c": 2.1}, "birefringence_at_long_wavelengths": 0.138, "birefringence_at_589_nm": 0.203, "abbe_number": null, "onset_of_direct_absorption_at_1_per_μm_eV": 3.26, "onset_above_band_gap_eV": 1.48, "onset_of_direct_absorption_at_10_per_μm_eV": 3.46, "direct_absorption_at_589_nm_per_μm": 0, "efficiency_of_an_ideal_solar_cell_0.5_μm_thick_by_direct_absorption_percent": 1.2}, "structure": {"cell": {"a": 3.772, "c": 26.959}, "sites": [["Hg", "3a", 0, 0, 0], ["Cd", "3b", 0, 0, 0.5], ["Cl", "6c", 0, 0, 0.2212]], "relaxed_in": "r²SCAN+rVV10", "starting_structure": "a calculated one from the Alexandria database"}, "ground_state": {"method": "r²SCAN+rVV10", "program": "dft", "energy_above_hull_meV_per_atom": 77, "magnetic_order": "none"}, "notes_on_the_results": {"notes": ["Every transition is moved up by 0.39 eV, which makes the least direct gap 3.24 eV, as in HSE06. The band gap in HSE06 is 1.78 eV, and without phonons nothing is absorbed between the two.", "The transition across r²SCAN+rVV10's least direct gap, at the zone-boundary point k = (0.5, 0, 0.5), is allowed: its Kane energy 2|p|²/m is 1.08 eV, as a mean over polarisations (0.04 across c and 3.2 along c).", "Some polarisation reaches 1 per μm at 3.24 eV, and at 3.40 eV all of them do, a spread of 0.16 eV. By axis, it is first reached at 3.40 eV across c and 3.24 eV along c.", "Up to 10 eV, the mean ε₂, smoothed by 0.1 eV, has peaks of 6.3 at 3.7 eV, 5.3 at 7.3 eV and 4.4 at 8.6 eV.", "The mean index rises by 0.1237 from 656 to 486 nm, for an Abbe number of 10.0, which doesn't count, since with phonons the crystal would absorb some of that light across its indirect gap.", "Sunlight (AM1.5G) offers 20.1 mA/cm² above the band gap of 1.78 eV, of which a film 500 nm thick on a mirror, with no reflection at its front, absorbs 0.9 by direct transitions. With only the radiative loss of a perfect absorber with that gap, a film's efficiency would be 1.2%. With so indirect a gap a real film also absorbs with a phonon's help, as silicon does, and could be far more efficient.", "Spin–orbit coupling, which is left out, narrows the least direct gap by 0.07 eV, and may move the onsets by as much.", "The remaining notes are on the crystal's structure and ground state.", "The crystal's relaxation began in space group C2/m with 4 atoms in the primitive cell, and ended within 0.03 Å of the higher symmetry of space group R-3m."]}, "run_times": {"this_property": ["HSE06 single point with band energies (4 atoms, 100 k-points, bands at 5 k-points): 16 s on 16 vCPUs (Intel Xeon).", "r²SCAN+rVV10 single point with independent-particle optics (4 atoms, 180 k-points, 48 bands, k·p interpolation between the k-points): 22 s on 4 vCPUs (AMD EPYC).", "r²SCAN+rVV10 single point with independent-particle optics (4 atoms, 180 k-points, 1 k-point for the optics, 10 empty bands): 11 s on 4 vCPUs (AMD EPYC).", "Together these used 6.5 vCPU-minutes."]}}